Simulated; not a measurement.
{"formula": "Zr3Rh2AuZn3", "space_group": "P-62m", "property": "optical response and colour of a metal", "method": {"name": "r²SCAN", "program": "dft", "known_error": "In our tests on 21 metals, its reflectance near 633 nm missed the measured one by 4 percentage points in the median, but by 19 to 28 in copper, TiN and AuAl₂, and in an earlier test by 38 in VN."}, "notes": ["The spectrum is that of independent particles, without local fields or spin–orbit coupling. The free electrons' damping isn't calculated, but taken as 0.1 eV. The transitions between bands are smeared by 0.1 eV, and their lifetimes, which would smooth peaks and dips, are left out.", "A reflectance is a flat surface's at normal incidence, and the colour is that of its mirror reflection in daylight. They and ε are means over polarisations. The film is free-standing and has that mean ε, and the sunlight is AM1.5G. The sphere is far smaller than the wavelength, and a value for a range is a mean over photon energy.", "The lowest plasmon is taken as the first energy at which ε₁ rises through zero with an ε₂ under 2, or under 5 if that zero is sharp. The strongest peak of energy loss can lie far higher. Over 8 eV ε₁ often grazes zero, so the plasmon can be many eV wide, and another zero could have counted. Its energy hasn't been tested against measurement."], "structure": {"cell": {"a": 7.272, "c": 3.376}, "sites": [["Zr", "3f", 0.4054, 0, 0], ["Rh", "2d", "1/3", "2/3", 0.5], ["Au", "1a", 0, 0, 0], ["Zn", "3g", 0.7258, 0, 0.5]], "relaxed_in": "r²SCAN", "starting_structure": "a calculated one from the Open Quantum Materials Database"}, "values": {"unscreened_plasma_energy_of_free_electrons_eV": 3.16, "least_unscreened_plasma_energy_over_polarisations_eV": 2.72, "polarisation_of_plasmon_and_onset": "along c", "lowest_plasmon_eV": 13.26, "interband_onset_eV": null, "reflectance_percent": {"450 nm": 52, "550 nm": 58, "633 nm": 56, "650 nm": 55}, "permittivity_at_633_nm": {"ε1": 4.7, "ε2": 26}, "interband_ε2": {"0.5 eV": 110, "0.75 eV": 56, "1 eV": 37, "1.25 eV": 20, "1.5 eV": 19, "2 eV": 26, "3 eV": 14, "5 eV": 9.5}, "colour_CIELAB": {"L*": 80, "a*": -4, "b*": 3, "C*": 5}, "sunlight_absorbed_by_an_opaque_piece_percent": 41, "daylight_through_a_10_nm_film_percent": 17, "width_of_hyperbolic_range_eV": 0.0, "absorption_of_a_small_sphere_in_water_um2_per_um3": {"400 to 700 nm": 14, "700 to 1350 nm": 5.6}, "mean_interband_ε2_from_800_to_2500_nm": 43}, "ground_state": {"method": "r²SCAN", "program": "dft", "energy_above_hull_meV_per_atom": 15, "magnetic_order": "none"}, "notes_on_the_results": {"notes": ["The free electrons' plasma energy is 3.16 eV (2.7 across c and 3.9 along c). The plasmon is given for light polarised along c, where the crystal conducts best. That polarisation's ε₁ first rises through zero at 1.56 eV, but with an ε₂ of 18 that is too damped to count as a plasmon. The lowest zero that is sharp, or has little loss, is the plasmon at 13.26 eV.", "Up to 8 eV, the mean ε₂ of the transitions between bands has a local peak of 26 at 2.0 eV. For light polarised along c, the ε₂ of the transitions between bands is already over 1 at 0.3 eV, the lowest energy that is looked at, so no onset is given. A clear window, in which it stays under 1 just above the plasmon, is looked for only where the plasmon lies under 5 eV.", "At 633 nm, by axis, ε is 7.5 + 27i across c and −0.86 + 24i along c.", "The absorption of a small sphere of it in water has no strong, clear peak between 0.5 and 5 eV, but rises to 55 μm² per μm³ by 5 eV. The sphere's plasmon needs ε₁ near −3.5 and a small ε₂.", "From 2.85 eV to 3.53 eV, ε₁ is negative for one polarisation and positive for another, and that is the widest of several such stretches. But to count as hyperbolic it has to be larger in size than ε₂ in both, and no such range is 0.05 eV wide. Within that stretch it comes nearest at 3.13 eV, where ε is −2.5 + 12i across c and 2.8 + 14i along c."]}, "run_times": {"this_property": ["r²SCAN single point with independent-particle optics (9 atoms, 468 k-points, 136 bands, k·p interpolation between the k-points): 2.0 min on 4 vCPUs (AMD EPYC)."]}}